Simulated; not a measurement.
{"material": "amorphous SiO₂/largely crystalline HfO₂ with an oxide layer of 50% Hg and 50% Zr", "family": "dipole layers between amorphous silica and largely crystalline hafnia", "design": {"dopant": "Zr", "codopant": "Hg", "share": 50}, "added_cations_1e14_per_cm2": {"Hg": 3.63, "Zr": 3.63}, "method": "Learned potentials made this structure. NEP89 quenched the two films, and PET-MAD relaxed them, and then, with every mass set to 25 u, melted the middle of the stack at 5000 K, held it at 3200 K for 4.5 ps, cooled it to 1400 K in 9 ps and then to 100 K, and relaxed it. r²SCAN at 500 eV (PAW, Γ point, dipole correction) then relaxed it for up to 12 steps, towards 0.12 eV/Å. Atoms tagged 0 stayed where the potentials put them, and those tagged 2 moved as one body. The undoped stacks' and crystalline oxides' values were calculated beforehand in the DFT code, with the same PAW files. A threshold shift is the vacuum step of a blank, which is the same stack with a layer of HfO₂, less this stack's.", "check_against_measurements": "This method missed its check: for six elements, differences between mean shifts were 0.32 V off, where 0.25 was allowed and predicting no change gives 0.44. That supports a large change's direction, and not its size. The other quantities are unchecked. No measured shift was compared for Hg. No measured shift was compared for Zr.", "limits": "There is no silicon channel, gate metal or fixed charge, and the layer was put at the interface by hand. The potentials have no explicit long-range electrostatics. PET-MAD's energies favour large dipoles more than r²SCAN's do, so it probably exaggerates differences between layers. The slab's free faces can set its gap. The melt's height is fixed by an assumed volume for each oxide, which the added thickness mostly repeats.", "note": "This is one small glass. Its step scatters from glass to glass by 0.6 to 1.2 V, depending on the layer, so only the mean of many is a prediction. A state's shares are as the DFT code divides it among the atoms, and another division would give other shares.", "zero_of_the_shifts": "The blank only adds HfO₂ to HfO₂, which should shift nothing, yet its vacuum step lies 0.26 ± 0.05 V from that of the stack with no layer, for an unknown cause. So the zero of these shifts is unsure by about that much, and those from the blank were mostly more negative than the measured ones.", "r2SCAN": {"vacuum_step_hafnia_less_silica_eV": 0.191, "slab_gap_eV": 2.389, "highest_filled_state_shares": {"O": 0.95, "Si": 0.0, "Hf": 0.04, "Hg": 0.0, "Zr": 0.01}, "lowest_empty_state_shares": {"O": 0.52, "Si": 0.2, "Hf": 0.02, "Hg": 0.24, "Zr": 0.01}, "threshold_shift_V": -1.835, "largest_force_left_eV_per_angstrom": 0.036, "dopants": {"Hg": {"effective_coordination_number": 2.54, "oxygen_bond_angstrom": 2.083, "share_of_its_oxygens_on_Si": 0.3, "share_of_its_oxygens_on_Hf": 0.5}, "Zr": {"effective_coordination_number": 5.2, "oxygen_bond_angstrom": 2.067, "share_of_its_oxygens_on_Si": 0.28, "share_of_its_oxygens_on_Hf": 0.61}}, "Si_O_Si_bridges": 43, "oxygens_on_one_Si": 9, "O_O_bonds": 0}, "structure_from_the_learned_potentials": {"cell_angstrom": [10.5, 10.5, 29.0], "elements": "O O O O O O Si Si Si O O O Si O Si Si Si Si O O O O O Si O O O Si O O Si O O O Si O O O Si O O Si O O O O O Si Si O Si O O O O O Si O O Si O Si O Si Si Si O O Si O O O O Hf Hf O Hf Hf O O Hf O O O Hf O O O O O O O Hf O Hf O O O O O Hf Hf O O O Hf Hf Hf O Hf O Hf O O O Hf O Hf O O O O O Hf O O O O O Hf O O Hf O Hf O O O Hf O O Hf Hf O Hg Zr Zr O Hg Zr Hg O O Hg O O Zr O O O O O O O", "tags": "11001100000011010001100001110101101101101100000100001011100001010101011112222112122221212122212121222122211211112112121221211112221211111111221211111111111111111111", "positions_angstrom": [[10.401, 5.953, 12.399], [2.46, 1.977, 11.312], [2.245, 6.961, 5.923], [9.739, 0.756, 5.136], [0.008, 1.512, 10.588], [6.279, 10.08, 10.504], [4.377, 3.445, 6.704], [8.325, 4.834, 6.484], [2.793, 5.748, 6.851], [3.972, 4.904, 6.072], [1.731, 2.239, 8.774], [9.006, 8.667, 5.464], [3.486, 0.701, 11.439], [2.717, 9.862, 11.988], [6.05, 4.673, 8.712], [7.443, 0.236, 11.429], [5.438, 9.182, 6.54], [8.047, 7.608, 6.261], [8.058, 1.578, 6.907], [2.063, 2.668, 16.134], [3.814, 7.578, 10.653], [2.16, 9.079, 7.673], [0.265, 2.458, 6.713], [9.608, 6.411, 8.495], [4.755, 3.789, 8.264], [6.877, 3.961, 9.864], [1.448, 7.848, 13.205], [10.283, 10.431, 10.826], [3.973, 8.956, 5.865], [8.858, 3.968, 11.597], [6.451, 1.424, 6.784], [7.387, 1.837, 11.285], [4.566, 3.901, 14.341], [10.213, 9.863, 7.343], [10.048, 4.968, 11.198], [0.804, 4.027, 10.662], [1.187, 9.284, 5.266], [5.675, 6.168, 9.268], [6.129, 4.314, 14.022], [9.506, 5.06, 7.597], [9.513, 5.963, 10.018], [0.176, 6.892, 13.713], [5.422, 9.258, 8.183], [1.712, 4.614, 7.323], [3.032, 2.526, 6.59], [6.487, 8.022, 6.134], [5.645, 2.652, 6.072], [4.296, 6.927, 9.347], [9.346, 2.083, 6.047], [3.34, 6.514, 8.164], [2.411, 8.58, 6.137], [6.914, 4.845, 7.331], [7.528, 10.299, 12.969], [8.411, 7.38, 7.87], [0.629, 9.524, 9.789], [8.733, 10.143, 10.635], [1.268, 2.491, 10.331], [0.404, 7.352, 8.266], [8.251, 6.157, 5.547], [1.647, 2.975, 7.345], [6.047, 0.08, 5.981], [1.543, 9.453, 13.042], [5.942, 1.275, 8.317], [7.36, 3.438, 11.332], [10.173, 9.781, 5.722], [5.399, 0.044, 9.247], [8.738, 3.546, 5.563], [3.967, 0.402, 9.896], [0.667, 8.96, 8.287], [6.35, 4.02, 12.424], [0.167, 10.041, 12.359], [4.717, 0.999, 12.428], [5.129, 7.642, 17.889], [2.067, 4.438, 22.332], [9.064, 4.432, 22.338], [0.315, 0.297, 22.04], [0.32, 7.022, 23.433], [5.646, 0.274, 17.975], [7.374, 9.661, 18.146], [7.318, 5.548, 22.053], [2.316, 5.491, 18.619], [7.318, 0.298, 22.047], [5.569, 5.878, 23.864], [0.299, 3.019, 21.849], [3.816, 1.769, 23.433], [3.816, 9.964, 18.081], [2.065, 0.629, 23.85], [2.422, 5.147, 16.635], [5.564, 3.066, 23.817], [2.173, 9.426, 20.265], [2.075, 8.322, 23.796], [3.834, 8.271, 21.844], [0.311, 1.77, 23.432], [0.277, 9.92, 18.105], [3.825, 7.024, 23.432], [10.05, 2.263, 17.725], [9.071, 8.319, 23.81], [7.148, 4.112, 18.174], [2.071, 5.882, 23.856], [2.059, 3.069, 23.799], [5.57, 9.684, 22.328], [0.427, 8.591, 19.607], [9.067, 0.624, 23.858], [3.82, 0.298, 22.038], [5.575, 8.32, 23.808], [7.228, 2.839, 19.707], [5.881, 7.093, 15.853], [5.57, 4.433, 22.341], [9.429, 7.28, 19.127], [3.702, 2.692, 19.866], [2.041, 4.232, 20.236], [7.451, 8.286, 19.664], [5.562, 0.624, 23.856], [9.015, 1.686, 19.917], [8.817, 0.519, 15.971], [7.314, 1.77, 23.44], [5.573, 4.083, 20.252], [9.066, 9.683, 22.331], [5.384, 1.553, 19.502], [9.073, 5.876, 23.862], [3.824, 3.02, 21.851], [9.062, 9.563, 20.168], [3.822, 5.546, 22.048], [9.042, 0.434, 18.286], [9.97, 2.924, 14.924], [1.829, 7.419, 18.718], [7.342, 1.666, 17.854], [9.058, 3.067, 23.816], [7.312, 3.017, 21.855], [2.068, 9.688, 22.324], [7.064, 6.366, 19.693], [0.316, 5.545, 22.047], [3.814, 8.36, 19.447], [1.941, 1.85, 19.445], [0.168, 2.996, 19.584], [8.97, 4.242, 20.103], [0.379, 4.744, 18.296], [6.508, 5.828, 14.359], [5.588, 5.596, 18.563], [1.776, 10.191, 14.461], [0.314, 8.269, 21.847], [7.322, 7.024, 23.439], [8.687, 5.576, 18.332], [7.324, 8.268, 21.85], [4.204, 7.538, 12.722], [8.348, 9.535, 14.631], [8.305, 2.762, 16.257], [3.94, 6.294, 19.581], [2.076, 0.714, 17.392], [0.567, 4.304, 16.108], [0.563, 1.284, 14.65], [5.605, 9.264, 20.105], [6.794, 8.893, 15.459], [4.754, 1.092, 14.44], [5.117, 5.276, 16.61], [3.89, 3.907, 18.329], [3.885, 3.701, 16.212], [7.409, 6.602, 17.208], [4.361, 7.665, 14.656], [4.85, 1.542, 16.451], [6.978, 3.192, 14.876], [9.092, 4.606, 16.544], [9.528, 7.955, 14.162], [0.559, 5.852, 14.868]]}, "structure_after_r2SCAN": {"cell_angstrom": [10.5, 10.5, 29.0], "elements": "O O O O O O Si Si Si O O O Si O Si Si Si Si O O O O O Si O O O Si O O Si O O O Si O O O Si O O Si O O O O O Si Si O Si O O O O O Si O O Si O Si O Si Si Si O O Si O O O O Hf Hf O Hf Hf O O Hf O O O Hf O O O O O O O Hf O Hf O O O O O Hf Hf O O O Hf Hf Hf O Hf O Hf O O O Hf O Hf O O O O O Hf O O O O O Hf O O Hf O Hf O O O Hf O O Hf Hf O Hg Zr Zr O Hg Zr Hg O O Hg O O Zr O O O O O O O", "tags": "11001100000011010001100001110101101101101100000100001011100001010101011112222112122221212122212121222122211211112112121221211112221211111111221211111111111111111111", "positions_angstrom": [[10.409, 5.962, 12.353], [2.506, 2.045, 11.287], [2.245, 6.961, 5.923], [9.739, 0.756, 5.136], [0.046, 1.516, 10.604], [6.268, 10.064, 10.475], [4.377, 3.445, 6.704], [8.325, 4.834, 6.484], [2.793, 5.748, 6.851], [3.972, 4.904, 6.072], [1.731, 2.239, 8.774], [9.006, 8.667, 5.464], [3.483, 0.73, 11.401], [2.651, 9.93, 11.922], [6.05, 4.673, 8.712], [7.45, 0.246, 11.348], [5.438, 9.182, 6.54], [8.047, 7.608, 6.261], [8.058, 1.578, 6.907], [2.147, 2.678, 15.925], [3.792, 7.59, 10.656], [2.16, 9.079, 7.673], [0.265, 2.458, 6.713], [9.608, 6.411, 8.495], [4.755, 3.789, 8.264], [6.964, 3.94, 9.768], [1.461, 7.864, 13.11], [10.27, 10.438, 10.792], [3.973, 8.956, 5.865], [8.885, 3.938, 11.563], [6.451, 1.424, 6.784], [7.376, 1.843, 11.208], [4.551, 3.978, 14.132], [10.213, 9.863, 7.343], [10.051, 4.966, 11.177], [0.812, 4.047, 10.621], [1.187, 9.284, 5.266], [5.649, 6.141, 9.292], [6.108, 4.415, 13.848], [9.506, 5.06, 7.597], [9.495, 5.963, 10.008], [0.202, 6.916, 13.651], [5.422, 9.258, 8.183], [1.712, 4.614, 7.323], [3.032, 2.526, 6.59], [6.487, 8.022, 6.134], [5.645, 2.652, 6.072], [4.266, 6.891, 9.382], [9.346, 2.083, 6.047], [3.34, 6.514, 8.164], [2.411, 8.58, 6.137], [6.914, 4.845, 7.331], [7.569, 10.318, 12.876], [8.411, 7.38, 7.87], [0.641, 9.533, 9.775], [8.728, 10.187, 10.506], [1.284, 2.511, 10.331], [0.404, 7.352, 8.266], [8.251, 6.157, 5.547], [1.647, 2.975, 7.345], [6.047, 0.08, 5.981], [1.509, 9.47, 12.986], [5.942, 1.275, 8.317], [7.386, 3.438, 11.256], [10.173, 9.781, 5.722], [5.385, 0.041, 9.233], [8.738, 3.546, 5.563], [3.95, 0.413, 9.856], [0.667, 8.96, 8.287], [6.333, 4.077, 12.258], [0.1, 10.001, 12.315], [4.737, 0.977, 12.357], [5.235, 7.678, 17.675], [2.162, 4.519, 22.078], [9.159, 4.513, 22.084], [0.41, 0.378, 21.787], [0.415, 7.102, 23.18], [5.748, 0.298, 17.831], [7.5, 9.714, 17.916], [7.413, 5.628, 21.8], [2.394, 5.564, 18.384], [7.413, 0.379, 21.793], [5.664, 5.959, 23.611], [0.394, 3.099, 21.596], [3.911, 1.85, 23.179], [3.914, 9.994, 17.835], [2.16, 0.71, 23.596], [2.503, 5.165, 16.424], [5.659, 3.147, 23.564], [2.265, 9.511, 20.01], [2.17, 8.402, 23.543], [3.929, 8.352, 21.591], [0.406, 1.851, 23.178], [0.37, 10.0, 17.85], [3.92, 7.105, 23.179], [10.111, 2.386, 17.48], [9.166, 8.4, 23.556], [7.26, 4.168, 17.905], [2.166, 5.963, 23.602], [2.153, 3.149, 23.546], [5.665, 9.764, 22.075], [0.518, 8.677, 19.362], [9.162, 0.704, 23.604], [3.914, 0.379, 21.785], [5.67, 8.401, 23.554], [7.33, 2.917, 19.475], [5.945, 7.184, 15.71], [5.665, 4.514, 22.087], [9.515, 7.378, 18.877], [3.767, 2.736, 19.631], [2.13, 4.304, 19.992], [7.569, 8.349, 19.427], [5.656, 0.704, 23.602], [9.122, 1.766, 19.687], [8.871, 0.6, 15.795], [7.409, 1.851, 23.186], [5.682, 4.167, 20.003], [9.161, 9.764, 22.077], [5.463, 1.627, 19.312], [9.168, 5.957, 23.608], [3.919, 3.1, 21.598], [9.166, 9.651, 19.916], [3.917, 5.626, 21.794], [9.14, 0.51, 18.055], [9.986, 3.011, 14.705], [1.914, 7.487, 18.493], [7.412, 1.721, 17.666], [9.152, 3.148, 23.562], [7.407, 3.097, 21.601], [2.163, 9.768, 22.071], [7.168, 6.428, 19.396], [0.411, 5.625, 21.794], [3.886, 8.415, 19.229], [2.013, 1.924, 19.168], [0.254, 3.08, 19.357], [9.052, 4.324, 19.856], [0.46, 4.826, 18.076], [6.458, 5.952, 14.113], [5.651, 5.618, 18.359], [1.708, 10.209, 14.4], [0.409, 8.35, 21.594], [7.417, 7.104, 23.186], [8.779, 5.676, 18.072], [7.419, 8.349, 21.596], [4.214, 7.624, 12.707], [8.39, 9.574, 14.542], [8.32, 2.877, 16.089], [4.015, 6.36, 19.353], [2.2, 0.712, 17.133], [0.636, 4.289, 15.95], [0.557, 1.361, 14.457], [5.699, 9.361, 19.823], [6.769, 9.039, 15.317], [4.841, 1.122, 14.35], [5.217, 5.32, 16.4], [3.983, 3.973, 18.119], [3.951, 3.735, 16.02], [7.567, 6.726, 16.901], [4.334, 7.836, 14.626], [4.939, 1.622, 16.318], [6.978, 3.317, 14.711], [9.165, 4.687, 16.302], [9.54, 7.959, 14.09], [0.641, 5.898, 14.786]]}, "run_times": ["melt and quench of 2 cells with the learned potential PET-MAD, 64 runs (164 atoms): 2,432 to 6,068 s each on 4 vCPUs (AMD EPYC, Intel Xeon).", "r²SCAN relaxation, 117 runs (164 atoms): 139 to 2,108 s each on 16 vCPUs (AMD EPYC, Intel Xeon).", "HSE06 single point, 2 runs (164 atoms): 415 to 482 s each on 16 vCPUs (AMD EPYC)."]}